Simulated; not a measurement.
{"formula": "Y2ScAg6", "space_group": "C2/m", "property": "Bader charges", "method": {"name": "r²SCAN, with Bader's analysis of the density", "program": "our DFT code", "known_error": "In our tests on over 100 crystals, our DFT code's and VASP's mean charges of an element differed by 0.01 e in the median, and by about 0.3 e at most, in perchlorates, where our DFT code's match a calculation with all the electrons."}, "notes": ["Sites are numbered by element in the order of the structure's list, and are given only where an element's atoms differ by 0.05 e or more.", "A Bader charge is not an oxidation state: in a salt it's usually smaller, and in an alloy it also counts how the atoms share the space.", "Our own script averages the atoms' charges, and gives any maximum of the density on a bond between two like atoms of a non-metal or metalloid to those atoms.", "Electrons between the atoms, as in an electride, count as an atom's unless the density has a maximum there."], "structure": {"cell": {"a": 5.202, "b": 15.782, "c": 5.192, "beta": 119.27}, "sites": [["Y", "4g", 0, 0.1632, 0], ["Sc", "2c", 0, 0, 0.5], ["Ag", "4i", 0.3467, 0, 0.1808], ["Ag", "8j", 0.1693, 0.3369, 0.3377]], "relaxed_in": "r²SCAN", "starting_structure": "a calculated one from the Alexandria database"}, "values": {"mean_charges_e": {"Y": 1.66, "Sc": 1.56, "Ag": -0.81}, "charges_of_unlike_sites_e": {"Ag1": -0.77, "Ag2": -0.83}, "mean_basin_volumes_Å3": {"Y": 15.6, "Sc": 12.3, "Ag": 23.7}}, "ground_state": {"method": "r²SCAN", "program": "our DFT code", "energy_above_hull_meV_per_atom": 81, "magnetic_order": "none"}, "run_times": {"this_property": ["Our DFT code, r²SCAN single point with Bader charges (9 atoms, 480 k-points): 20 s on 16 vCPUs (Intel Xeon)."]}}